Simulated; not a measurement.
{"formula": "Ti2TaMo", "space_group": "Immm", "property": "Bader charges", "method": {"name": "r²SCAN, with Bader's analysis of the density", "program": "our DFT code", "known_error": "In our tests on over 100 crystals, our DFT code's and VASP's mean charges of an element differed by 0.01 e in the median, and by about 0.3 e at most, in perchlorates, where our DFT code's match a calculation with all the electrons."}, "notes": ["A Bader charge is not an oxidation state: in a salt it's usually smaller, and in an alloy it also counts how the atoms share the space.", "Our own script averages the atoms' charges, and gives any maximum of the density on a bond between two like atoms of a non-metal or metalloid to those atoms.", "Electrons between the atoms, as in an electride, count as an atom's unless the density has a maximum there.", "The values leave out spin–orbit coupling."], "values": {"mean_charges_e": {"Ti": 0.88, "Ta": -0.36, "Mo": -1.39}, "mean_basin_volumes_Å3": {"Ti": 12.1, "Ta": 21.0, "Mo": 21.8}}, "structure": {"cell": {"a": 3.202, "b": 4.581, "c": 9.137}, "sites": [["Ti", "4i", 0, 0, 0.271], ["Ta", "2b", 0, 0.5, 0.5], ["Mo", "2d", 0.5, 0, 0.5]], "relaxed_in": "r²SCAN", "starting_structure": "a calculated one from the Alexandria database"}, "ground_state": {"method": "r²SCAN", "program": "our DFT code", "energy_above_hull_meV_per_atom": 18, "magnetic_order": "none"}, "run_times": {"this_property": ["Our DFT code, r²SCAN single point with Bader charges (4 atoms, 3,456 k-points): 25 s on 4 vCPUs (AMD EPYC)."]}}